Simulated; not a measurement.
{"formula": "Zr2Rh4Zn3", "space_group": "C2/m", "property": "optical response and colour of a metal", "method": {"name": "r²SCAN", "program": "dft", "known_error": "In our tests on 21 metals, its reflectance near 633 nm missed the measured one by 4 percentage points in the median, but by 19 to 28 in copper, TiN and AuAl₂, and in an earlier test by 38 in VN."}, "notes": ["The spectrum is that of independent particles, without local fields or spin–orbit coupling. The free electrons' damping isn't calculated, but taken as 0.1 eV. The transitions between bands are smeared by 0.1 eV, and their lifetimes, which would smooth peaks and dips, are left out.", "A reflectance is a flat surface's at normal incidence, and the colour is that of its mirror reflection in daylight. They and ε are means over polarisations. The film is free-standing and has that mean ε, and the sunlight is AM1.5G. The sphere is far smaller than the wavelength, and a value for a range is a mean over photon energy. The dip is the lowest clear local minimum from 390 to 750 nm, and its place is only rough.", "The lowest plasmon is taken as the first energy at which ε₁ rises through zero with an ε₂ under 2, or under 5 if that zero is sharp. The strongest peak of energy loss can lie far higher. Over 8 eV ε₁ often grazes zero, so the plasmon can be many eV wide, and another zero could have counted. Its energy hasn't been tested against measurement."], "structure": {"cell": {"a": 7.651, "b": 4.347, "c": 8.296, "beta": 91.99}, "sites": [["Zr", "4i", 0.3263, 0, 0.7799], ["Rh", "4i", 0.0112, 0, 0.3331], ["Rh", "4i", 0.3377, 0, 0.1065], ["Zn", "2a", 0, 0, 0], ["Zn", "4i", 0.3427, 0, 0.4329]], "relaxed_in": "r²SCAN", "starting_structure": "a calculated one from the Alexandria database"}, "values": {"unscreened_plasma_energy_of_free_electrons_eV": 3.89, "least_unscreened_plasma_energy_over_polarisations_eV": 3.7, "polarisation_of_plasmon_and_onset": "in the direction in which the crystal conducts best", "lowest_plasmon_eV": 13.78, "interband_onset_eV": null, "reflectance_percent": {"450 nm": 47, "550 nm": 51, "633 nm": 53, "650 nm": 53}, "permittivity_at_633_nm": {"ε1": 2.5, "ε2": 21}, "dip_in_reflectance": {"wavelength_nm": 420, "reflectance_percent": 46}, "interband_ε2": {"0.5 eV": 46, "0.75 eV": 39, "1 eV": 36, "1.25 eV": 34, "1.5 eV": 25, "2 eV": 21, "3 eV": 16, "5 eV": 11}, "colour_CIELAB": {"L*": 77, "a*": 1, "b*": 4, "C*": 4}, "sunlight_absorbed_by_an_opaque_piece_percent": 44, "daylight_through_a_10_nm_film_percent": 23, "width_of_hyperbolic_range_eV": 0.0, "absorption_of_a_small_sphere_in_water_um2_per_um3": {"400 to 700 nm": 13, "700 to 1350 nm": 5.0}, "mean_interband_ε2_from_800_to_2500_nm": 35}, "ground_state": {"method": "r²SCAN", "program": "dft", "energy_above_hull_meV_per_atom": 77, "magnetic_order": "none"}, "notes_on_the_results": {"notes": ["The free electrons' plasma energy is 3.89 eV (4.2 at 11° from c, 3.7 along b and 3.7 at 13° from a). The plasmon is given for light polarised in the direction in which the crystal conducts best. That polarisation's ε₁ first rises through zero at 1.71 eV, but with an ε₂ of 16 that is too damped to count as a plasmon. The lowest zero that is sharp, or has little loss, is the plasmon at 13.78 eV.", "For light polarised in the direction in which the crystal conducts best, the ε₂ of the transitions between bands is already over 1 at 0.3 eV, the lowest energy that is looked at, so no onset is given. A clear window, in which it stays under 1 just above the plasmon, is looked for only where the plasmon lies under 5 eV.", "At 633 nm, depending on the polarisation, the reflectance runs from 49 to 55%, a contrast of 6 points.", "The absorption of a small sphere of it in water has no strong, clear peak between 0.5 and 5 eV, but rises to 49 μm² per μm³ by 5 eV. The sphere's plasmon needs ε₁ near −3.5 and a small ε₂.", "From 0.65 eV to 1.71 eV, ε₁ is negative for one polarisation and positive for another, and that is the widest of several such stretches. But to count as hyperbolic it has to be larger in size than ε₂ in both, and no such range is 0.05 eV wide. Within that stretch it comes nearest at 1.19 eV, where ε is −7.4 + 32i at 11° from c and 8.7 + 38i at 13° from a."]}, "run_times": {"this_property": ["r²SCAN single point with independent-particle optics (9 atoms, 432 k-points, 216-point k-mesh for the optics, 138 bands, k·p interpolation between the k-points): 80 s on 4 vCPUs (AMD EPYC)."]}}